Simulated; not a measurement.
{"formula": "BaSr3Zr4O12", "space_group": "Pm", "property": "quasiparticle band gap", "method": {"name": "G₀W₀ from r²SCAN, without phonons or spin–orbit coupling, but for the values that name the coupling", "program": "dft", "known_error": "In our tests on 47 oxides of early transition metals, G₀W₀ from r²SCAN was nearly always too wide: by 0.3 eV on average against ten band gaps, and by 1.2 against 37 edges of absorption. With Ti, V or Cr that is probably partly because our basis is incomplete."}, "notes": ["Whether the gap is direct is left open, since the calculated cell is nearly 2 copies of a smaller one, whose bands it folds together.", "For the gap with spin–orbit coupling, each band edge is moved as the coupling moves it in r²SCAN.", "Excitons absorb light below this gap: by some tens of meV in a covalent semiconductor, by up to several tenths of an eV in an oxide, and by 1 to 4 eV where molecular ions or separate groups, such as NO₂⁻ or VO₄³⁻, hold them.", "The DFT code gives the quasiparticle levels, and our own scripts extrapolate them in plane waves and k-points and interpolate them onto a denser mesh of k-points."], "values": {"band_gap_eV": 5.71, "gap_type": null, "least_direct_gap_eV": null, "numerical_error_eV": 0.09, "quasiparticle_weight_at_valence_top": 0.76, "quasiparticle_weight_at_conduction_bottom": 0.82, "gap_between_the_same_states_in_r²SCAN_eV": 4.12, "gap_between_the_same_states_with_bare_exchange_eV": 14.4, "band_gap_with_spin_orbit_eV": 5.7}, "structure": {"cell": {"a": 5.845, "b": 8.259, "c": 5.862, "beta": 90.18}, "sites": [["Ba", "1a", 0.0002, 0, 0.0014], ["Sr", "1a", 0.4896, 0, 0.4873], ["Sr", "1b", 0.4981, 0.5, 0.5337], ["Sr", "1b", 0.9905, 0.5, 0.0411], ["Zr", "2c", 0.4952, 0.2531, 0.0117], ["Zr", "2c", 0.9963, 0.2524, 0.5154], ["O", "1a", 0.5437, 0, 0.0366], ["O", "1a", 0.9279, 0, 0.5099], ["O", "1b", 0.064, 0.5, 0.5087], ["O", "1b", 0.4231, 0.5, 0.9853], ["O", "2c", 0.2226, 0.2294, 0.2386], ["O", "2c", 0.2803, 0.2126, 0.7285], ["O", "2c", 0.7212, 0.2909, 0.2878], ["O", "2c", 0.7764, 0.2862, 0.7926]], "relaxed_in": "r²SCAN", "starting_structure": "a calculated one from the Materials Project"}, "ground_state": {"method": "r²SCAN", "program": "dft", "energy_above_hull_meV_per_atom": 9, "band_gap_eV": 4.12, "magnetic_order": "none"}, "notes_on_the_results": {"notes": ["On 27 k-points, with the screening and the empty bands cut off at 100 eV, G₀W₀'s gap is an unconverged 5.31 eV. Extrapolating the mesh, from 8 and 27 points, changes that by +0.01 eV. Extrapolating the basis, by runs with harder PAW files and cutoffs of up to 260 eV on a coarser mesh, and by a remainder that is fitted to higher cutoffs in small cells, changes it by +0.39 eV. An edge lies between the mesh's points, where the correction is interpolated. The numerical error is about ±0.09 eV, mostly from the basis.", "Spin–orbit coupling changes r²SCAN's gap by under 0.02 eV."]}, "run_times": {"this_property": ["G₀W₀@r²SCAN quasiparticle energies with their ground state, 4 runs (20 atoms): from 17 s (2 k-points, 723 bands, 100 eV screening cutoff) to 86 s (8 k-points, 723 bands, 100 eV screening cutoff) on 4 vCPUs (AMD EPYC), summing to 3.4 min.", "G₀W₀@r²SCAN quasiparticle energies with their ground state, 2 runs (20 atoms): 47 s (2 k-points, 2,774 bands, 260 eV screening cutoff) and 79 s (3×3×3 k-mesh, 723 bands, 100 eV screening cutoff) on 16 vCPUs (AMD EPYC).", "r²SCAN single point with band energies (20 atoms, 36 k-points, bands at 11 k-points): 15 s on 4 vCPUs (AMD EPYC 9R45).", "r²SCAN+SOC single point with band energies (20 atoms, 36 k-points, with a search for the band edges over many further k-points): 24 s on 16 vCPUs (AMD EPYC).", "Together these used 55 vCPU-minutes."]}}